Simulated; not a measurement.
{"formula": "Ca3MgO4", "space_group": "Pmmm", "property": "core-level shift in X-ray photoemission", "of": {"line": "O 1s", "reference": "IrO₂, in space group 136"}, "method": {"name": "r²SCAN without spin–orbit coupling, with a core electron taken out of one atom in a supercell of 64 atoms, and the valence electrons relaxed (ΔSCF). Our own script subtracts the reference crystal's result", "program": "VASP 6.6.1, with our DFT code and pydefect 0.10.1 for a charged supercell's images", "known_error": "In our tests on 16 lines of oxides with a gap, 11 shifts were 0.4 to 1.5 eV above the measured ones, by 1.1 on average, and the others, which were Ti's and those of the narrow-gap Bi₂O₂Se, were up to 0.8 below them."}, "notes": ["The hole leaves the supercell charged. The screening part includes a correction of +0.64 eV for its periodic images, with the electrons' permittivity of 3.5 that our DFT code gives in r²SCAN.", "Counted from the valence band's top, as the known error's measurements of such crystals are too, a shift tells as much of that top as of the atom's charge. Counted from the Fermi level, as most spectra are, the line would lie higher by up to that top's real distance from the conduction band. The top is r²SCAN's, whose error differs between kinds of state, so a small shift between two crystals with unlike tops may be the functional's.", "The sites of O are numbered as the structure lists them, and a value without a site is the mean over its atoms.", "A positive shift is a higher binding energy than the reference's. The initial-state part is from the level's depth in the ground state, and the screening part is positive where the hole is screened less well than in the reference. Satellites, vibrations and surfaces are left out.", "The level's depth is from the crystal's own cell, and the screening part from two runs of the supercell with the same settings, with the hole and without. There the hole's atom is a species of its own, and the others may have softer PAW files.", "The reference was calculated at its measured structure.", "The remaining notes are on the crystal's structure and ground state.", "The gap in r²SCAN is typically 20 to 30% too narrow, by our tests."], "structure": {"cell": {"a": 3.284, "b": 4.7, "c": 6.607}, "sites": [["Ca", "1a", 0, 0, 0], ["Ca", "2t", 0.5, 0.5, 0.2577], ["Mg", "1c", 0, 0, 0.5], ["O", "1e", 0, 0.5, 0], ["O", "1g", 0, 0.5, 0.5], ["O", "2s", 0.5, 0, 0.2707]], "relaxed_in": "r²SCAN", "starting_structure": "a calculated one from the Open Quantum Materials Database"}, "values": {"binding_energy_from_the_valence_band_top_eV": 527.67, "binding_energy_shift_eV": -2.33, "initial_state_part_eV": -4.18, "screening_part_eV": 1.85, "binding_energy_from_the_valence_band_top_by_site_eV": {"O1": 527.55, "O2": 527.55, "O3": 527.79}, "binding_energy_shift_by_site_eV": {"O1": -2.45, "O2": -2.45, "O3": -2.21}, "initial_state_part_by_site_eV": {"O1": -4.28, "O2": -4.33, "O3": -4.05}, "screening_part_by_site_eV": {"O1": 1.83, "O2": 1.88, "O3": 1.84}, "counted_from": "the valence band's top", "reference_counted_from": "the Fermi level"}, "ground_state": {"method": "r²SCAN", "program": "our DFT code", "energy_above_hull_meV_per_atom": 85, "magnetic_order": "none"}, "run_times": {"this_property": ["Our DFT code, r²SCAN DFPT permittivity and Born charges with their ground state (8 atoms, 96 k-points, further k-points of its own for the field's response): 15 s on 4 vCPUs (AMD EPYC).", "pydefect, image-charge correction: 3 s on 4 vCPUs (AMD EPYC).", "Its runs, timed or not, include those on its reference."]}}